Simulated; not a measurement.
{"formula": "ScAuSi", "space_group": "Pnma", "property": "Bader charges", "method": {"name": "r²SCAN, with Bader's analysis of the density", "program": "our DFT code", "known_error": "In our tests on over 100 crystals, our DFT code's and VASP's mean charges of an element differed by 0.01 e in the median, and by about 0.3 e at most, in perchlorates, where our DFT code's match a calculation with all the electrons."}, "notes": ["A Bader charge is not an oxidation state: in a salt it's usually smaller, and in an alloy it also counts how the atoms share the space.", "Our own script averages the atoms' charges, and gives any maximum of the density on a bond between two like atoms of a non-metal or metalloid to those atoms.", "Electrons between the atoms, as in an electride, count as an atom's unless the density has a maximum there.", "The values leave out spin–orbit coupling."], "structure": {"cell": {"a": 6.749, "b": 4.044, "c": 7.639}, "sites": [["Sc", "4c", 0.0222, 0.25, 0.1811], ["Au", "4c", 0.1566, 0.25, 0.5644], ["Si", "4c", 0.2549, 0.25, 0.8798]], "relaxed_in": "r²SCAN", "starting_structure": "a calculated one from the Open Quantum Materials Database"}, "values": {"mean_charges_e": {"Sc": 1.58, "Au": -1.19, "Si": -0.39}, "mean_basin_volumes_Å3": {"Sc": 11.1, "Au": 23.1, "Si": 17.9}}, "ground_state": {"method": "r²SCAN", "program": "our DFT code", "energy_above_hull_meV_per_atom": 17, "magnetic_order": "none"}, "notes_on_the_results": {"notes": ["The remaining notes are on the crystal's structure and ground state.", "The crystal lies 17 meV per atom above another structure of this formula, a measured one (COD 1510292) in space group P-6m2."]}, "run_times": {"this_property": ["Our DFT code, r²SCAN single point with Bader charges (12 atoms, 450 k-points): 16 s on 16 vCPUs (AMD EPYC)."]}}